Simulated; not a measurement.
{"formula": "BaAg6P2", "space_group": "P4/mmm", "property": "orbital make-up of the electronic states", "method": {"name": "r²SCAN, with Löwdin's projections of the states", "program": "our DFT code", "known_error": "In our tests on 61 crystals, our DFT code and VASP agreed within 0.05 eV on a centre and 1 point on a share nine times in ten, but another choice of orbitals often changes a share by 10 to 60% of itself, and typically moves a centre by 0.1 eV, or by 0.3 for an early metal's d and 0.7 for a metal's p."}, "notes": ["Our DFT code projects the states on free atoms' orbitals, made orthogonal by Löwdin's method, and our own script averages over energy, so counts and shares are approximate.", "A shell's centre is the mean energy of the middle 80% of its filled states, over all its element's atoms, and its marks are the means around their 10% and 90% points. Its count includes its share of the bonds, so a formally empty shell has one too.", "Energies are from the Fermi level, and states are counted down to −12 eV, or −17 for Ba 5p and P 3p. A shell may have gaps between its marks, so its centre is a mean and needn't be a level. Weight in a distant band can pull a mark far out, and the centre too.", "Densities of states are of both spins, and are converged to about 5%, except beside narrow peaks and in dips. Those at the Fermi level are averaged over about 0.1 eV, so beside a steep edge they take in its tail.", "The empty d shell of Ba is projected on for the shares, and not for the counts.", "The d shell of Ba is wide enough to take in part of the neighbours' states, so its weight at the Fermi level can be too high.", "These states are calculated without spin–orbit coupling, which would split Ba 5p."], "caution": "Some of these results are doubtful; see the notes after them.", "structure": {"cell": {"a": 4.342, "c": 9.664}, "sites": [["Ba", "1a", 0, 0, 0], ["Ag", "1b", 0, 0, 0.5], ["Ag", "1d", 0.5, 0.5, 0.5], ["Ag", "4i", 0, 0.5, 0.303], ["P", "2h", 0.5, 0.5, 0.1655]], "relaxed_in": "r²SCAN", "starting_structure": "a calculated one from the Open Quantum Materials Database"}, "values": {"filled_shells": {"Ba 5p": {"electrons_per_atom": 6.0, "centre_eV": -13.68, "lower_mark_eV": -13.9, "upper_mark_eV": -13.0}, "Ag 4d": {"electrons_per_atom": 9.8, "centre_eV": -4.79, "lower_mark_eV": -6.0, "upper_mark_eV": -3.4}, "P 3p": {"electrons_per_atom": 4.3, "centre_eV": -2.78, "lower_mark_eV": -5.9, "upper_mark_eV": -0.6}}, "states_at_the_fermi_level_per_eV_per_atom": 0.24, "mean_states_per_eV_per_atom_in_ranges_from_the_fermi_level": {"−1.5 to 0 eV": 0.39, "−0.3 to 0 eV": 0.25, "0 to 0.3 eV": 0.21, "0 to 1.5 eV": 0.25}, "shares_at_the_fermi_level_percent": {"P 3p": 39, "Ag 4d": 13, "Ba 5d": 7, "the rest": 40}, "states_at_the_fermi_level_per_eV_per_atom_of_its_element": {"Ba 5d": 0.15, "Ag 4d": 0.048, "P 3p": 0.42}}, "ground_state": {"method": "r²SCAN", "program": "our DFT code", "energy_above_hull_meV_per_atom": 59, "magnetic_order": "none"}, "notes_on_the_results": {"notes": ["Within 1.5 eV of the Fermi level the density of states, per eV and atom and averaged over about 0.1 eV, is highest (0.58) at −1.00 eV. Within 1.5 eV of the Fermi level it is lowest (0.21) at +0.15 eV.", "The rest of the states lies in shells that aren't named, such as most elements' outer s, or in no orbital, as between the atoms. At the Fermi level it is so large that the named shells are a poor description. Most metals' empty p shells aren't projected on, so their neighbours' counts and shares take in part of that weight."]}, "run_times": {"this_property": ["Our DFT code, r²SCAN single point with density of states, 2 runs (9 atoms, 256 k-points, 1,575-point k-mesh for the density of states): 14 to 15 s each on 16 vCPUs (AMD EPYC).", "Of these, the runs added for the analysis of the shells (methods run: r²SCAN) used 4.0 vCPU-minutes.", "Of these, the runs added for the analysis of the Fermi level (methods run: r²SCAN) used 3.7 vCPU-minutes.", "A calculation may also rest on runs that weren't added for it."]}}